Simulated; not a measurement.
{"formula": "NiFe2I6Br2", "space_group": "P-3", "property": "band gap", "method": {"name": "HSE06, without phonons or spin–orbit coupling, but for the values that name the coupling", "program": "dft", "known_error": "In our tests on 44 magnetic insulators of 3d metals, HSE06 missed the measured gap, mostly an edge of absorption, by 0.7 eV on average, and was usually too wide."}, "notes": ["The least direct gap is taken within one spin.", "That is with the moments along c, and is only an estimate, since a magnet's band edges may be other states in the two methods.", "The remaining notes are on the crystal's structure and ground state.", "r²SCAN+U+rVV10 can choose the wrong magnetic order, or give one to a crystal that really has none."], "caution": "The crystal's structure or ground state is in some doubt; see the notes after the results.", "values": {"band_gap_eV": 1.81, "gap_type": "between opposite spins", "valence_top_at": "Γ", "conduction_bottom_at": "M", "least_direct_gap_eV": 2.15, "least_direct_gap_at": "K", "band_gap_with_spin_orbit_eV": 1.48, "sizes_of_the_largest_moments_within_atomic_spheres_μB": {"Fe": 3.8, "Ni": 1.5, "Br": 0.18}}, "structure": {"cell": {"a": 7.03, "c": 9.559}, "sites": [["Ni", "1a", 0, 0, 0], ["Fe", "2d", "1/3", "2/3", 0.2554], ["I", "6g", -0.0113, 0.3114, 0.1713], ["Br", "2d", "1/3", "2/3", 0.4948]], "relaxed_in": "r²SCAN+U+rVV10 (U = 2.4 eV on Ni and 2.5 eV on Fe)", "starting_structure": "a calculated one from the Alexandria database"}, "ground_state": {"method": "r²SCAN+U+rVV10", "program": "dft", "energy_above_hull_meV_per_atom": 151, "band_gap_eV": 1.17, "band_gap_with_spin_orbit_eV": 0.83, "magnetic_order": "ferrimagnetic", "kind_of_order_is_decided_in_this_method": false}, "notes_on_the_results": {"notes": ["The valence top is in the majority spin, and the conduction bottom in the other.", "The gap with spin–orbit coupling is HSE06's, less the 0.33 eV that the coupling takes from the gap in r²SCAN+U+rVV10 on this structure.", "The remaining notes are on the crystal's structure and ground state.", "The magnetic order is undecided, since the lowest states are too close to rank with confidence."]}, "run_times": {"this_property": ["HSE06 single point with band energies (11 atoms, 18 k-points, bands at 3 k-points, spin-polarised): 1.7 min on 16 vCPUs (Intel Xeon)."]}}